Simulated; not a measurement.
{"formula": "Zr2Fe15Al2", "space_group": "R-3m", "property": "Bader charges", "method": {"name": "r²SCAN, with Bader's analysis of the density", "program": "our DFT code", "known_error": "In our tests on over 100 crystals, our DFT code's and VASP's mean charges of an element differed by 0.01 e in the median, and by about 0.3 e at most, in perchlorates, where our DFT code's match a calculation with all the electrons."}, "notes": ["Sites are numbered by element in the order of the structure's list, and are given only where an element's atoms differ by 0.05 e or more.", "A Bader charge is not an oxidation state: in a salt it's usually smaller, and in an alloy it also counts how the atoms share the space.", "Our own script averages the atoms' charges, and gives any maximum of the density on a bond between two like atoms of a non-metal or metalloid to those atoms.", "Electrons between the atoms, as in an electride, count as an atom's unless the density has a maximum there.", "The remaining notes are on the crystal's structure and ground state.", "r²SCAN puts the magnetic metals Cr, Fe and Co too low in energy beside many of their compounds, so one that has been made can seem unstable, most of all where that element is among its competing phases.", "r²SCAN can give a metal moments that are too large, or that the real one lacks, and can choose the wrong order."], "structure": {"cell": {"a": 8.419, "c": 12.387}, "sites": [["Zr", "6c", 0, 0, 0.3498], ["Fe", "9d", 0.5, 0, 0.5], ["Fe", "18f", 0.3066, 0, 0], ["Fe", "18h", 0.1651, 0.8349, 0.4922], ["Al", "6c", 0, 0, 0.105]], "relaxed_in": "r²SCAN", "starting_structure": "a calculated one from the Alexandria database"}, "values": {"mean_charges_e": {"Zr": 1.6, "Fe": -0.36, "Al": 1.08}, "charges_of_unlike_sites_e": {"Fe1": -0.64, "Fe2": -0.21, "Fe3": -0.37}, "mean_basin_volumes_Å3": {"Zr": 14.6, "Fe": 13.6, "Al": 9.8}}, "ground_state": {"method": "r²SCAN", "program": "our DFT code", "energy_above_hull_meV_per_atom": 94, "magnetic_order": "ferrimagnetic"}, "run_times": {"this_property": ["Our DFT code, r²SCAN single point with Bader charges (19 atoms, 400 k-points, spin-polarised): 90 s on 16 vCPUs (Intel Xeon)."]}}